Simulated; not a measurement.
{"series": "Wet etching by water, with 3 further water molecules: Si–SiH₃, with OH or F on the centre", "what_changes": "the number of F groups on the centre", "about": "These values are gathered from the members' own records, and the series may have further members that aren't given here. A pair of members is compared in the methods that have both. The methods disagree on it if two put it in opposite orders, each by more than any stated margin, and it's otherwise too close to tell if one is within that margin. Signs are counted likewise. A percentage is null where the mean size is within the margin. Agreement between methods doesn't show that they're right.", "quantities": [{"quantity": "the free-energy barrier at 25 °C, in kJ/mol, as the largest rise from the separate reactants, their complex or an intermediate", "methods_and_checks": ["Each cluster is a free molecule, whose name gives the bond that breaks after a dash, or as atoms 1 and 2 of its SMILES, and one step's rate isn't a film's etch rate. The functionals' values are def2-TZVPD single points by PySCF 2.15.1, in SMD water unless another continuum is named, on B3LYP-D4's structures, which a learned potential proposed, and with B3LYP-D4's vibrations. Any CCSD(T) is Psi4 1.11's DLPNO, with MP2's correction to the basis limit and ωB97M-V's solvation. The separate reactants are the cluster alone, and the etchant with its waters, each at 1 mol/L but for water, which is pure. Every method's barrier is along the path whose top is the lowest found by ωB97M-V, though it may start from a minimum beside that path, and every method's highest free energy is on that same path, which needn't be the lowest by the other methods. These calculations missed their check against measurements. ωB97M-V's barriers are 13 kJ/mol (17%) off on average for molecules in water, and order 49 of 53 clearly different pairs rightly, but its differences are about as far off as the measured ones are large. Against films' etch rates it's 27 kJ/mol (30%) off for Si, Ge and their compounds, and 44 (54%) too low for metals' oxides. It orders only 24 of 35 clear pairs of films rightly, and wrongly makes nitride faster than silica in dilute HF, and Ge slower than Si in H₂O₂."], "members": [{"member": "Si(OH)₃–SiH₃", "note": "Associative.", "ωB97M-V": 97.6, "PBE0-D3(BJ)": 94.2, "r²SCAN-D4": 89.8, "LC-ωPBE-D3(BJ)": 112.4, "CCSD(T)": 111.8, "ωB97M-V in C-PCM": 103.9}, {"member": "Si(OH)₂F–SiH₃", "note": "Associative.", "ωB97M-V": 84.3, "PBE0-D3(BJ)": 81.4, "r²SCAN-D4": 76.4, "LC-ωPBE-D3(BJ)": 99.8, "CCSD(T)": 98.3, "ωB97M-V in C-PCM": 94.3}, {"member": "Si(OH)F₂–SiH₃", "note": "Associative.", "ωB97M-V": 93.3, "PBE0-D3(BJ)": 90.3, "r²SCAN-D4": 84.3, "LC-ωPBE-D3(BJ)": 109.0, "CCSD(T)": 107.8, "ωB97M-V in C-PCM": 104.7}, {"member": "SiF₃–SiH₃", "note": "Associative.", "ωB97M-V": 99.2, "PBE0-D3(BJ)": 96.1, "r²SCAN-D4": 87.8, "LC-ωPBE-D3(BJ)": 112.7, "CCSD(T)": 115.0, "ωB97M-V in C-PCM": 114.6}], "agreement": {"margin": 4.0, "all methods": {"on_each_member's_sign": {"agree": 4, "disagree": 0}, "on_each_pair's_order": {"agree": 3, "disagree": 0, "too_close_to_tell": 3}}, "PBE0-D3(BJ) against ωB97M-V": {"on_each_member's_sign": {"agree": 4, "disagree": 0}, "on_each_pair's_order": {"agree": 4, "disagree": 0, "too_close_to_tell": 2}, "mean_difference": -3.1, "mean_absolute_difference_as_percent_of_the_mean_size": 3.3, "mean_absolute_difference_in_changes_between_members_as_percent_of_their_mean_size": 3.3}, "r²SCAN-D4 against ωB97M-V": {"on_each_member's_sign": {"agree": 4, "disagree": 0}, "on_each_pair's_order": {"agree": 4, "disagree": 0, "too_close_to_tell": 2}, "mean_difference": -9.02, "mean_absolute_difference_as_percent_of_the_mean_size": 9.6, "mean_absolute_difference_in_changes_between_members_as_percent_of_their_mean_size": 24.3}, "LC-ωPBE-D3(BJ) against ωB97M-V": {"on_each_member's_sign": {"agree": 4, "disagree": 0}, "on_each_pair's_order": {"agree": 3, "disagree": 0, "too_close_to_tell": 3}, "mean_difference": 14.9, "mean_absolute_difference_as_percent_of_the_mean_size": 15.9, "mean_absolute_difference_in_changes_between_members_as_percent_of_their_mean_size": 14.9}, "CCSD(T) against ωB97M-V": {"on_each_member's_sign": {"agree": 4, "disagree": 0}, "on_each_pair's_order": {"agree": 4, "disagree": 0, "too_close_to_tell": 2}, "mean_difference": 14.6, "mean_absolute_difference_as_percent_of_the_mean_size": 15.6, "mean_absolute_difference_in_changes_between_members_as_percent_of_their_mean_size": 11.6}, "ωB97M-V in C-PCM against ωB97M-V": {"on_each_member's_sign": {"agree": 4, "disagree": 0}, "on_each_pair's_order": {"agree": 4, "disagree": 0, "too_close_to_tell": 2}, "mean_difference": 10.8, "mean_absolute_difference_as_percent_of_the_mean_size": 11.5, "mean_absolute_difference_in_changes_between_members_as_percent_of_their_mean_size": 58.6}}}, {"quantity": "the path's highest free energy above the separate reactants at 25 °C, in kJ/mol", "methods_and_checks": ["Each cluster is a free molecule, whose name gives the bond that breaks after a dash, or as atoms 1 and 2 of its SMILES, and one step's rate isn't a film's etch rate. The functionals' values are def2-TZVPD single points by PySCF 2.15.1, in SMD water unless another continuum is named, on B3LYP-D4's structures, which a learned potential proposed, and with B3LYP-D4's vibrations. Any CCSD(T) is Psi4 1.11's DLPNO, with MP2's correction to the basis limit and ωB97M-V's solvation. The separate reactants are the cluster alone, and the etchant with its waters, each at 1 mol/L but for water, which is pure. Every method's barrier is along the path whose top is the lowest found by ωB97M-V, though it may start from a minimum beside that path, and every method's highest free energy is on that same path, which needn't be the lowest by the other methods. These calculations missed their check against measurements. ωB97M-V's barriers are 13 kJ/mol (17%) off on average for molecules in water, and order 49 of 53 clearly different pairs rightly, but its differences are about as far off as the measured ones are large. Against films' etch rates it's 27 kJ/mol (30%) off for Si, Ge and their compounds, and 44 (54%) too low for metals' oxides. It orders only 24 of 35 clear pairs of films rightly, and wrongly makes nitride faster than silica in dilute HF, and Ge slower than Si in H₂O₂."], "members": [{"member": "Si(OH)₃–SiH₃", "ωB97M-V": 97.6, "PBE0-D3(BJ)": 94.2, "r²SCAN-D4": 89.8, "LC-ωPBE-D3(BJ)": 112.4, "CCSD(T)": 111.8, "ωB97M-V in C-PCM": 103.9}, {"member": "Si(OH)₂F–SiH₃", "ωB97M-V": 84.3, "PBE0-D3(BJ)": 81.4, "r²SCAN-D4": 76.4, "LC-ωPBE-D3(BJ)": 99.8, "CCSD(T)": 98.3, "ωB97M-V in C-PCM": 94.3}, {"member": "Si(OH)F₂–SiH₃", "ωB97M-V": 93.3, "PBE0-D3(BJ)": 90.3, "r²SCAN-D4": 84.3, "LC-ωPBE-D3(BJ)": 109.0, "CCSD(T)": 107.8, "ωB97M-V in C-PCM": 104.7}, {"member": "SiF₃–SiH₃", "ωB97M-V": 99.2, "PBE0-D3(BJ)": 96.1, "r²SCAN-D4": 87.8, "LC-ωPBE-D3(BJ)": 112.7, "CCSD(T)": 115.0, "ωB97M-V in C-PCM": 114.6}], "agreement": {"margin": 4.0, "all methods": {"on_each_member's_sign": {"agree": 4, "disagree": 0}, "on_each_pair's_order": {"agree": 3, "disagree": 0, "too_close_to_tell": 3}}, "PBE0-D3(BJ) against ωB97M-V": {"on_each_member's_sign": {"agree": 4, "disagree": 0}, "on_each_pair's_order": {"agree": 4, "disagree": 0, "too_close_to_tell": 2}, "mean_difference": -3.1, "mean_absolute_difference_as_percent_of_the_mean_size": 3.3, "mean_absolute_difference_in_changes_between_members_as_percent_of_their_mean_size": 3.3}, "r²SCAN-D4 against ωB97M-V": {"on_each_member's_sign": {"agree": 4, "disagree": 0}, "on_each_pair's_order": {"agree": 4, "disagree": 0, "too_close_to_tell": 2}, "mean_difference": -9.02, "mean_absolute_difference_as_percent_of_the_mean_size": 9.6, "mean_absolute_difference_in_changes_between_members_as_percent_of_their_mean_size": 24.3}, "LC-ωPBE-D3(BJ) against ωB97M-V": {"on_each_member's_sign": {"agree": 4, "disagree": 0}, "on_each_pair's_order": {"agree": 3, "disagree": 0, "too_close_to_tell": 3}, "mean_difference": 14.9, "mean_absolute_difference_as_percent_of_the_mean_size": 15.9, "mean_absolute_difference_in_changes_between_members_as_percent_of_their_mean_size": 14.9}, "CCSD(T) against ωB97M-V": {"on_each_member's_sign": {"agree": 4, "disagree": 0}, "on_each_pair's_order": {"agree": 4, "disagree": 0, "too_close_to_tell": 2}, "mean_difference": 14.6, "mean_absolute_difference_as_percent_of_the_mean_size": 15.6, "mean_absolute_difference_in_changes_between_members_as_percent_of_their_mean_size": 11.6}, "ωB97M-V in C-PCM against ωB97M-V": {"on_each_member's_sign": {"agree": 4, "disagree": 0}, "on_each_pair's_order": {"agree": 4, "disagree": 0, "too_close_to_tell": 2}, "mean_difference": 10.8, "mean_absolute_difference_as_percent_of_the_mean_size": 11.5, "mean_absolute_difference_in_changes_between_members_as_percent_of_their_mean_size": 58.6}}}, {"quantity": "the free energy of the whole reaction with the neutral reagent, between separate molecules with no explicit water at 25 °C, in kJ/mol", "methods_and_checks": ["Each cluster is a free molecule, whose name gives the bond that breaks after a dash, or as atoms 1 and 2 of its SMILES, and one step's rate isn't a film's etch rate. The functionals' values are def2-TZVPD single points by PySCF 2.15.1, in SMD water unless another continuum is named, on B3LYP-D4's structures, which a learned potential proposed, and with B3LYP-D4's vibrations. Any CCSD(T) is Psi4 1.11's DLPNO, with MP2's correction to the basis limit and ωB97M-V's solvation. The separate reactants are the cluster alone, and the etchant with its waters, each at 1 mol/L but for water, which is pure.", "Against eight measured equilibria, ωB97M-V's net reactions are 28 kJ/mol (109%) too favourable for the four in which HF replaces a borate's OH, and 6 (47%) off on average for the rest."], "members": [{"member": "Si(OH)₃–SiH₃", "ωB97M-V": -129.6, "PBE0-D3(BJ)": -109.9, "r²SCAN-D4": -124.5, "LC-ωPBE-D3(BJ)": -115.9, "CCSD(T)": -125.7, "ωB97M-V in C-PCM": -133.7}, {"member": "Si(OH)₂F–SiH₃", "ωB97M-V": -128.0, "PBE0-D3(BJ)": -109.2, "r²SCAN-D4": -124.2, "LC-ωPBE-D3(BJ)": -114.3, "CCSD(T)": -125.0, "ωB97M-V in C-PCM": -132.2}, {"member": "Si(OH)F₂–SiH₃", "ωB97M-V": -124.3, "PBE0-D3(BJ)": -106.5, "r²SCAN-D4": -122.1, "LC-ωPBE-D3(BJ)": -110.8, "CCSD(T)": -122.3, "ωB97M-V in C-PCM": -128.7}, {"member": "SiF₃–SiH₃", "ωB97M-V": -119.7, "PBE0-D3(BJ)": -102.6, "r²SCAN-D4": -118.1, "LC-ωPBE-D3(BJ)": -106.5, "CCSD(T)": -119.0, "ωB97M-V in C-PCM": -124.4}], "agreement": {"margin": 4.0, "all methods": {"on_each_member's_sign": {"agree": 4, "disagree": 0}, "on_each_pair's_order": {"agree": 2, "disagree": 0, "too_close_to_tell": 4}}, "PBE0-D3(BJ) against ωB97M-V": {"on_each_member's_sign": {"agree": 4, "disagree": 0}, "on_each_pair's_order": {"agree": 2, "disagree": 0, "too_close_to_tell": 4}, "mean_difference": 18.3, "mean_absolute_difference_as_percent_of_the_mean_size": 14.6, "mean_absolute_difference_in_changes_between_members_as_percent_of_their_mean_size": 26.3}, "r²SCAN-D4 against ωB97M-V": {"on_each_member's_sign": {"agree": 4, "disagree": 0}, "on_each_pair's_order": {"agree": 2, "disagree": 0, "too_close_to_tell": 4}, "mean_difference": 3.18, "mean_absolute_difference_as_percent_of_the_mean_size": 2.5, "mean_absolute_difference_in_changes_between_members_as_percent_of_their_mean_size": 36.2}, "LC-ωPBE-D3(BJ) against ωB97M-V": {"on_each_member's_sign": {"agree": 4, "disagree": 0}, "on_each_pair's_order": {"agree": 4, "disagree": 0, "too_close_to_tell": 2}, "mean_difference": 13.5, "mean_absolute_difference_as_percent_of_the_mean_size": 10.8, "mean_absolute_difference_in_changes_between_members_as_percent_of_their_mean_size": 5.1}, "CCSD(T) against ωB97M-V": {"on_each_member's_sign": {"agree": 4, "disagree": 0}, "on_each_pair's_order": {"agree": 2, "disagree": 0, "too_close_to_tell": 4}, "mean_difference": 2.4, "mean_absolute_difference_as_percent_of_the_mean_size": 1.9, "mean_absolute_difference_in_changes_between_members_as_percent_of_their_mean_size": 31.7}, "ωB97M-V in C-PCM against ωB97M-V": {"on_each_member's_sign": {"agree": 4, "disagree": 0}, "on_each_pair's_order": {"agree": 4, "disagree": 0, "too_close_to_tell": 2}, "mean_difference": -4.35, "mean_absolute_difference_as_percent_of_the_mean_size": 3.5, "mean_absolute_difference_in_changes_between_members_as_percent_of_their_mean_size": 6.0}}}]}